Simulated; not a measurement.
{"material": "A free film of polar orthorhombic (Pca2₁) HfO2 with (001) faces, 6 layers of cations thick, at its crystal's own lattice, with 1 × (OH⁻ added on the polarisation's positive face and H⁺ added on its negative one) in the cell", "series": ["A free film of polar orthorhombic (Pca2₁) HfO2 with (001) faces, 6 layers of cations thick, at its crystal's own lattice. What changes is what cancels the polarisation's bound charge.", "A free film of a compound in the phase polar orthorhombic (Pca2₁) with (001) faces, 6 layers of cations thick, at its crystal's own lattice, with 1 × (OH⁻ added on the polarisation's positive face and H⁺ added on its negative one) in the cell. What changes is the compound.", "A free film of polar orthorhombic (Pca2₁) HfO2 with (001) faces, at its crystal's own lattice, with 1 × (OH⁻ added on the polarisation's positive face and H⁺ added on its negative one) in the cell. What changes is the thickness.", "A free film of polar orthorhombic (Pca2₁) HfO2 with (001) faces, 6 layers of cations thick, with 1 × (OH⁻ added on the polarisation's positive face and H⁺ added on its negative one) in the cell. What changes is the strain.", "A free film of polar orthorhombic (Pca2₁) HfO2 with (001) faces, 6 layers of cations thick, at its crystal's own lattice, with n × (OH⁻ added on the polarisation's positive face and H⁺ added on its negative one) in the cell. What changes is the number n."], "method": "Plane-wave PAW DFT in VASP 6.6.1, with static nuclei and a 600 eV cutoff, on a neutral periodic film of Hf12O25H2 with 14 Å of vacuum and a dipole correction. It was cut from the crystal's r²SCAN+rVV10 structure (indexed on a cell of 5.225, 5.015 and 5.038 Å at 90.0°, 90.0° and 90.0°), with a face of 5.015 × 5.225 Å at 90.0°. Energies are on a 2×2 k-mesh that is shifted off Γ. Levels are on a 2×2 one with Γ, which can miss a band's edge, and so are HSE06's energies, as differences from r²SCAN+rVV10's. One-shot HSE06 is HSE06's energy and levels on r²SCAN+rVV10's orbitals, without self-consistency. There is no vibrational energy, substrate or electrode. The learned potential PET-MAD, with an electrostatic term of ours, relaxed 792 arrangements of a face on 1 cut of the crystal, with the inside held, and then 46 whole films. It also relaxed 1 start made from the forms that like films take at another thickness or strain, in a smaller cell or in a like compound. With steps from PET-MAD, r²SCAN+rVV10 relaxed 3 structures, and this is the lowest that keeps the phase. The others ended +0.01 and +0.16 eV from it. No larger cell was searched, and no other phase unless this film or a like one fell into it. Every atom was free, with no symmetry. The other functionals' values are single points on that structure and on its crystal's. By our own marks, a film keeps its phase if at most a twentieth of its middle layers' bonds break, as few are new, and as vectors they lie within 0.35 Å of the crystal's on average. A bond that moves by over 1.2 Å counts as broken.", "known_errors": ["We have no measured energy for this sort of ending.", "The crystals' ionisation energies in HSE06, one-shot or self-consistent, against 9 from photoemission on oxides and GaN: 7% off on average (our mark is 10%), and 3 are too large in size; the changes between them are 71% off (mark 50%), and 24 of 27 go the right way. This missed our marks.", "A search with twice the effort, from another seed, found a lower form, by over 0.02 J/m², in 3 of 34 films with an ending or moved ions that keep their phase. The largest gain was 0.09 J/m², or 8% of their mean surface energy.", "The records give the forms so found, but a film with no such start may have missed as much.", "With hydrogen on the faces, the levels depend on which of several nearly tied arrangements is lowest. In 33 of our first 94 watered films with several forms, those within 0.1 eV of each other differed by over 0.5 eV in the vacuum's step, and by up to 1.9 eV, or 30% of an ionisation energy.", "In PBEsol, Quantum ESPRESSO's energies for each area differ from VASP's by 1.1% on average, in 82 of our bare films.", "On average over the 348 of our bare HfO2 films that had both, one-shot HSE06 differs from self-consistent HSE06 by 0.3% in the energy for each area, +0.05 eV (+0.6%) in the ionisation energy and +0.13 eV (+2.5%) in the gap.", "Another code, our DFT code, with its own PAW files, puts the polar, antipolar and tetragonal crystals' r²SCAN+rVV10 energies over the monoclinic's within 2.1 meV per cation of VASP's, and within 3.5%."], "doubts": ["Some of these results are doubtful; see the notes after them."], "thickness_at_the_crystal's_density_nm": 1.51, "r²SCAN+rVV10_phase": "Of the 42 bonds that its middle has as cut, it has broken 0, and it has made 0 new. As vectors they lie 0.06 Å from the crystal's. The coordination there is 6.8. So it keeps its phase.", "energies": {"about": "The film's energy over that of its crystal and the gases, for the area of its two faces, so it's their mean. The cell takes up 1 H2O, as free molecules at 0 K.", "surface_energy_J_per_m2": {"r²SCAN+rVV10": 1.565, "r²SCAN": 1.364, "PBEsol": 1.264, "LDA": 1.367, "one-shot HSE06": 1.282, "HSE06": 1.277, "spread_as_percent_of_the_main_value": 19}, "the_compound's_usual_phase": "monoclinic (P2₁/c)", "the_film's_energy_over_that_phase's_crystal_and_the_gases_meV_per_cation": {"r²SCAN+rVV10": 471.3, "r²SCAN": 433.5, "PBEsol": 404.6, "LDA": 421.1, "one-shot HSE06": 421.2, "HSE06": 420.5}, "its_own_crystal's_part_of_that_meV_per_cation": {"r²SCAN+rVV10": 44.8, "r²SCAN": 61.7, "PBEsol": 60.0, "LDA": 48.6, "one-shot HSE06": 71.9, "HSE06": 72.4}, "energy_of_the_change_from_the_bare_film_eV": {"for": "each pair of charges", "r²SCAN+rVV10": -1.065, "r²SCAN": -0.671, "PBEsol": -0.763, "LDA": -1.454, "one-shot HSE06": -0.331, "HSE06": -0.324, "methods_agree_on_the_sign": "yes"}}, "r²SCAN+rVV10_stress": {"about": "The film's stress beyond its crystal's, as the mean of its two faces. It's positive where a face would shrink, and x is along the cell's first axis.", "surface_stress_N_per_m": {"xx": 2.06, "yy": -0.45, "xy": 2.67}}, "r²SCAN+rVV10_polarisation": {"the_crystal's_bound_charge_by_formal_charges": "0.91 e on each face of the cell (56 μC/cm²), positive on the bottom", "opposite_charge_of_the_moved_ions_e": 1, "cations'_mean_shift_against_the_anions_along_x_y_and_the_normal_A": {"in_the_crystal": [0.0, 0.0, -0.287], "in_the_film's_middle": [0.002, -0.001, -0.317]}, "about_that_shift": "The film's is the crystal's, plus the mean change in each middle cation's offset from the centre of the 8 anions that are its nearest in the unstrained crystal.", "that_shift_in_the_middle_along_the_crystal's_as_percent_of_it": 110}, "levels_eV": {"the_top's_vacuum_over_the_bottom's": {"r²SCAN+rVV10": -0.09, "r²SCAN": -0.09, "PBEsol": -0.11, "LDA": -0.11, "HSE06": -0.17}, "about_the_edges": "Against the vacuum beside each face. The film's own edges are its last filled and first empty levels, wherever in the film they lie. The crystal's edges are those of the bulk, placed by the mean potential at the middle layers' cations, so they leave out surface states and confinement.", "the_film's_own_edges": {"r²SCAN+rVV10": {"top": {"ionisation_energy": 6.39, "electron_affinity": 2.41}, "bottom": {"ionisation_energy": 6.49, "electron_affinity": 2.52}, "gap": 3.98}, "one-shot HSE06": {"top": {"ionisation_energy": 7.18, "electron_affinity": 2.04}, "bottom": {"ionisation_energy": 7.28, "electron_affinity": 2.14}, "gap": 5.14}, "HSE06": {"top": {"ionisation_energy": 7.13, "electron_affinity": 2.11}, "bottom": {"ionisation_energy": 7.3, "electron_affinity": 2.28}, "gap": 5.02}}, "the_crystal's_edges": {"r²SCAN+rVV10": {"top": {"ionisation_energy": 6.82, "electron_affinity": 1.82}, "bottom": {"ionisation_energy": 6.93, "electron_affinity": 1.92}, "gap": 5.01}, "one-shot HSE06": {"top": {"ionisation_energy": 7.58, "electron_affinity": 1.31}, "bottom": {"ionisation_energy": 7.69, "electron_affinity": 1.41}, "gap": 6.27}, "HSE06": {"top": {"ionisation_energy": 7.51, "electron_affinity": 1.33}, "bottom": {"ionisation_energy": 7.68, "electron_affinity": 1.5}, "gap": 6.18}}}, "r²SCAN+rVV10_structure": {"about": "Coordinations are Hoppe's effective ones, with their weighted bond lengths. An anion's charge is Bader's, with its hydrogens'. A face's anions are those down to 1.2 Å under its outer layer of cations.", "space_group_within_0.05_A": "P1", "its_cut_leaves_two_like_faces": false, "the_crystal": {"coordination": 6.8, "bond_A": 2.131, "bader_charge_e": 2.66, "anions": ["4 O on 3 cations at 2.10 Å, -1.32 e", "4 O on 4 cations at 2.17 Å, -1.34 e"]}, "layers_of_cations_from_the_top": {"coordination": [5.8, 6.7, 6.8, 6.8, 6.8, 5.5], "bond_A": [2.095, 2.132, 2.132, 2.132, 2.133, 2.078], "bader_charge_e": [2.62, 2.66, 2.66, 2.66, 2.66, 2.62]}, "spacings_between_them_A": [2.486, 2.53, 2.506, 2.505, 2.419], "their_changes_from_the_crystal's_percent": [-1.3, 0.4, -0.5, -0.6, -4.0], "each_face's_anions_and_any_foreign_ones_inside": {"top": ["1 O on 2 cations at 2.00 Å, -1.25 e", "2 O on 3 cations at 2.16 Å, -1.35 e", "1 OH on 2 cations at 2.16 Å, -0.68 e"], "bottom": ["2 O on 2 cations at 1.99 Å, -1.28 e", "1 O on 4 cations at 2.20 Å, -1.36 e", "1 OH on 2 cations at 2.23 Å, -0.70 e"]}, "cell_A": [[5.015, 0.0, 0.0], [0.0, 5.225, 0.0], [0.0, 0.0, 29.8]], "fractional_positions": {"H": "0.5617 0.3972 0.7645; 0.2803 0.3949 0.2355", "O": "0.4784 0.2808 0.7436; 0.5113 0.7718 0.7389; 0.9251 0.3666 0.6811; 0.0578 0.8638 0.6795; 0.4500 0.2338 0.6583; 0.5347 0.7383 0.6551; 0.0740 0.6255 0.5938; 0.9187 0.1249 0.5938; 0.4550 0.2606 0.5742; 0.5391 0.7598 0.5729; 0.0756 0.8701 0.5101; 0.9212 0.3691 0.5098; 0.4546 0.2347 0.4895; 0.5415 0.7355 0.4882; 0.0816 0.6202 0.4275; 0.9166 0.1206 0.4259; 0.4532 0.2571 0.4058; 0.5428 0.7574 0.4028; 0.8992 0.3906 0.3465; 0.0818 0.8775 0.3464; 0.4339 0.2408 0.3232; 0.5278 0.7388 0.3145; 0.8731 0.0999 0.2746; 0.0645 0.6310 0.2596; 0.4235 0.2672 0.2389", "Hf": "0.6996 0.0167 0.6999; 0.2896 0.5403 0.6986; 0.7396 0.4594 0.6167; 0.2603 0.9652 0.6149; 0.7276 0.0295 0.5310; 0.2691 0.5305 0.5309; 0.7320 0.4612 0.4469; 0.2645 0.9639 0.4468; 0.2647 0.5310 0.3639; 0.7227 0.0338 0.3617; 0.2318 0.9699 0.2818; 0.7371 0.4470 0.2814"}}, "notes_on_the_results": {"doubts": ["The bare film leaves this phase, so the energy of the change from it includes that, and is only rough. "]}, "run_times": ["a crystal's r²SCAN+rVV10 relaxation in VASP, with steps from PET-MAD (12 atoms): 430 s on 8 vCPUs (AMD EPYC).", "a search of the faces with the learned potential PET-MAD, 5 runs (36 to 39 atoms): 210 to 597 s each on 16 vCPUs (AMD EPYC, Intel Xeon).", "a film's r²SCAN+rVV10 relaxation in VASP, with steps from PET-MAD, 13 runs (36 to 39 atoms): 497 to 2,202 s each on 16 vCPUs (AMD EPYC, Intel Xeon).", "relaxations with the learned potential PET-MAD, 3 runs (36 to 39 atoms): 20 to 85 s each on 8 vCPUs (AMD EPYC, Intel Xeon).", "a film's single points in VASP, in r²SCAN+rVV10, r²SCAN, PBEsol and the LDA, with Bader's charges by critic2, 2 runs (36 to 39 atoms): 537 to 592 s each on 16 vCPUs (AMD EPYC).", "a film's one-shot HSE06 single point in VASP, after one in r²SCAN+rVV10, 2 runs (36 to 39 atoms): 302 to 309 s each on 16 vCPUs (AMD EPYC).", "a film's HSE06 single point in VASP, after one in r²SCAN+rVV10, 2 runs (36 to 39 atoms): 1,267 to 1,558 s each on 32 vCPUs (AMD EPYC).", "a crystal's single points in VASP, in r²SCAN+rVV10, r²SCAN, PBEsol and the LDA, with Bader's charges by critic2, 2 runs (12 atoms): 144 to 257 s each on 8 vCPUs (AMD EPYC).", "a crystal's one-shot HSE06 single point in VASP, after one in r²SCAN+rVV10, 3 runs (12 atoms): 109 to 135 s each on 8 vCPUs (AMD EPYC).", "a crystal's HSE06 single point in VASP, after one in r²SCAN+rVV10 (12 atoms): 427 s on 16 vCPUs (AMD EPYC).", "a crystal's HSE06 single point in VASP, after one in r²SCAN+rVV10, 2 runs (12 atoms): 583 to 599 s each on 32 vCPUs (AMD EPYC).", "a crystal's r²SCAN+rVV10 relaxation in VASP, with steps from PET-MAD (12 atoms): 473 s on 16 vCPUs (AMD EPYC).", "a crystal's single points in VASP, in r²SCAN+rVV10, r²SCAN, PBEsol and the LDA, with Bader's charges by critic2 (12 atoms): 176 s on 16 vCPUs (AMD EPYC).", "a film's relaxation in VASP, with steps from PET-MAD, with no result: 3,354 s on 16 vCPUs (Intel Xeon).", "a molecule's r²SCAN+rVV10 relaxation in VASP, and its single points in the other functionals (3 atoms): 457 s on 16 vCPUs (AMD EPYC)."]}